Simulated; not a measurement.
{"formula": "CoPt3", "space_group": "Pm-3m", "property": "relaxed structure and ground state", "method": {"name": "HSEsol", "program": "dft", "in_general": "The crystal is relaxed with density functional theory in a plane-wave PAW code, using HSEsol, a hybrid of PBEsol with a quarter of exact exchange at short range, with spin. DFT starts from a learned potential's guess (PET-MAD or PET-OMat) where that lies near the starting structure, and from the starting structure too where the guess goes far. A few collinear magnetic orders are tried wherever a moment survives, and the relaxation keeps the starting symmetry unless such an order lowers it. All this is at 0 K, for perfectly ordered crystals, without zero-point energy, spin–orbit coupling, a Hubbard U or long-range dispersion forces. Here r²SCAN relaxes each crystal first and searches its magnetic orders. HSEsol then relaxes it again on a coarser k-mesh, and its energy is corrected to the usual mesh by the change that r²SCAN shows between the two. In HSE06, where we tested it, that leaves an error of about 2 meV per atom in an insulator, and up to 20 in a metal. Where both functionals give a crystal no moments and a gap of over 0.15 eV, and r²SCAN shows that the coarser mesh displaces its structure, that is corrected in the same way.", "caveats": ["In a magnetic alloy or element, HSEsol has several states of the d orbitals, and one of lower symmetry may lie below this one. In our tests in HSE06 one did in four of eight such metals, by 0.04 to 0.21 eV per atom. Opposed spins can themselves lower the symmetry and reach such a state, so the difference between the two orders may be off by as much.", "The hcp Co that was compared keeps the crystal's symmetry. In our tests in HSE06, a state of its d orbitals with lower symmetry lay up to 0.11 eV per atom below that, though still above fcc Co.", "HSEsol keeps HSE06's screening length, which HSE06's authors chose partly by its agreement with 13 solids' measured band gaps."]}, "notes": ["In a magnetic alloy or element, HSEsol has several states of the d orbitals, and one of lower symmetry may lie below this one. In our tests in HSE06 one did in four of eight such metals, by 0.04 to 0.21 eV per atom. Opposed spins can themselves lower the symmetry and reach such a state, so the difference between the two orders may be off by as much.", "HSEsol began from r²SCAN's result, and ran on a coarser k-mesh. Its energy is corrected to the usual mesh by the change that r²SCAN shows between the two, which in a metal leaves it uncertain by 5 to 20 meV per atom.", "The hcp Co that was compared keeps the crystal's symmetry. In our tests in HSE06, a state of its d orbitals with lower symmetry lay up to 0.11 eV per atom below that, though still above fcc Co."], "structure": {"cell": {"a": 3.848}, "sites": [["Co", "1a", 0, 0, 0], ["Pt", "3c", 0, 0.5, 0.5]], "relaxed_in": "HSEsol", "starting_structure": "a measured one from the Crystallography Open Database", "before_relaxation": {"space_group": "Pm-3m", "cell": {"a": 3.831}, "sites": [["Co", "1a", 0, 0, 0], ["Pt", "3c", 0, 0.5, 0.5]]}}, "values": {"volume_Å3_per_atom": 14.25, "density_g_per_cm3": 18.77, "formation_energy_eV_per_atom": -0.295, "band_gap_eV": 0.0, "magnetic_order": "ferromagnetic", "net_spin_moment_μB_per_formula_unit": 3.27, "largest_atomic_spin_moment_μB": 2.48}, "measured": ["Measured at an unlisted temperature: a = 3.831 Å (Geisler and Martin, Journal of Applied Physics 23, 375, 1952; COD 1524398). The relaxed volume is 1.3% larger."], "notes_on_the_results": {"notes": ["Relaxed CoPt₃: space group Pm-3m, 4 atoms in the primitive cell, 14.25 Å³ per atom, 18.77 g/cm³", "Neighbours: Co has 12 Pt at 2.72 Å [cuboctahedron]. Pt has 4 Co at 2.72 Å and 8 Pt at 2.72 Å [cuboctahedron]. The shortest Co–Co distance is 3.85 Å.", "Formation energy: −0.295 eV per atom, from ferromagnetic fcc Co (space group Fm-3m; HSEsol puts this form 172 meV per atom lower than hcp Co) and fcc Pt (space group Fm-3m, ferromagnetic in the lowest state that our search found in HSEsol, unlike the real metal).", "Magnetism: ferromagnetic, with a net moment of 3.27 μB per formula unit (μ₀M = 0.670 T). The moments within atomic spheres, whose radii are about 0.4 of each atom's shortest bond and so grow with it, are Co 2.48, Pt 0.32 μB. r²SCAN searched the magnetic orders from six collinear starts, and its best with opposed spins was then relaxed in HSEsol too. In HSEsol that lies 122 meV per Co above parallel spins, give or take 80 on these k-meshes. In r²SCAN itself, the best order with opposed spins lies 50 meV per Co above parallel spins.", "r²SCAN had relaxed the crystal to 14.50 Å³ per atom.", "Band gap (HSEsol): none, so it is a metal."]}, "run_times": {"this_calculation": ["r²SCAN single point, 14 runs: from 3 s (4 atoms, 9×9×9 k-mesh, light settings) to 38 s (8 atoms, 810 k-points, spin-polarised) on 4 vCPUs (Intel Xeon), summing to 3.0 min.", "r²SCAN single point (16 atoms, 256 k-points, spin-polarised, light settings): 11 s on 16 vCPUs (AMD EPYC).", "r²SCAN relaxation (4 atoms, 686 k-points, spin-polarised, 4 steps): 11 s on 4 vCPUs (Intel Xeon).", "r²SCAN relaxation (4 atoms, 3,456 k-points, spin-polarised, 4 steps): 35 s on 16 vCPUs (AMD EPYC).", "r²SCAN single point (8 atoms, 810 k-points, spin-polarised): 58 s on 16 vCPUs (Intel Xeon).", "HSEsol single point, 4 runs (spin-polarised): from 33 s (4 atoms, 432 k-points) to 2.4 min (8 atoms, 216 k-points) on 16 vCPUs, summing to 6.4 min.", "HSEsol relaxation, 2 runs (spin-polarised, 5 steps): 3.0 min (4 atoms, 432 k-points) and 9.9 min (8 atoms, 216 k-points) on 16 vCPUs (Intel Xeon).", "Together these used 5.8 vCPU-hours."]}}